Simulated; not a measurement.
{"formula": "CsNa2BS3", "space_group": "Pmmn", "property": "orbital make-up of the electronic states", "method": {"name": "r²SCAN+rVV10, with Löwdin's projections of the states", "program": "our DFT code", "known_error": "In our tests on 61 crystals, our DFT code and VASP agreed within 0.05 eV on a centre and 1 point on a share nine times in ten, but another choice of orbitals often changes a share by 10 to 60% of itself, and typically moves a centre by 0.1 eV, or by 0.3 for an early metal's d and 0.7 for a metal's p."}, "notes": ["Our DFT code projects the states on free atoms' orbitals, made orthogonal by Löwdin's method, and our own script averages over energy, so counts and shares are approximate.", "A shell's centre is the mean energy of the middle 80% of its filled states, over all its element's atoms, and its marks are the means around their 10% and 90% points. Its count includes its share of the bonds, so a formally empty shell has one too.", "Energies are from the valence-band top, and states are counted down to −17 eV. A shell may have gaps between its marks, so its centre is a mean and needn't be a level. Weight in a distant band can pull a mark far out, and the centre too.", "The shares of the highest filled and the lowest empty state are means over any states that are degenerate with them. Those within 0.3 eV can differ, since a flatter band nearby can outweigh that state.", "The rest of the states lies in shells that aren't named, such as most elements' outer s, or in no orbital, as between the atoms. Most metals' empty p shells aren't projected on, so their neighbours' counts and shares take in part of that weight.", "The empty d shell of Cs isn't projected on, so the other atoms' shares take in part of that weight.", "These states are calculated without spin–orbit coupling, which would split Cs 5p.", "The remaining notes are on the crystal's structure and ground state.", "The gap in r²SCAN+rVV10 is typically 20 to 30% too narrow, by our tests."], "structure": {"origin_choice": 2, "cell": {"a": 7.005, "b": 7.283, "c": 6.72}, "sites": [["Cs", "2a", 0.25, 0.25, 0.1111], ["Na", "4e", 0.25, 0.5265, 0.6278], ["B", "2b", 0.25, 0.75, 0.2258], ["S", "2b", 0.25, 0.75, 0.9564], ["S", "4f", 0.5259, 0.25, 0.6324]], "relaxed_in": "r²SCAN+rVV10", "starting_structure": "a calculated one, made by putting other elements into a structure from the Materials Project or the Crystallography Open Database and relaxing it with the learned potential PET-OMat"}, "values": {"filled_shells": {"Cs 5p": {"electrons_per_atom": 6.0, "centre_eV": -8.17, "lower_mark_eV": -8.3, "upper_mark_eV": -8.0}, "B 2p": {"electrons_per_atom": 2.3, "centre_eV": null, "lower_mark_eV": null, "upper_mark_eV": -3.1}, "S 3p": {"electrons_per_atom": 4.9, "centre_eV": -2.09, "lower_mark_eV": -4.9, "upper_mark_eV": -0.6}}, "shares_within_0.3_eV_of_the_valence_band_top_percent": {"S 3p": 98, "the rest": 2}, "shares_within_0.3_eV_of_the_conduction_band_bottom_percent": {"B 2p": 51, "S 3p": 19, "the rest": 30}, "shares_of_the_highest_filled_state_percent": {"S 3p": 99, "the rest": 1}, "shares_of_the_lowest_empty_state_percent": {"B 2p": 59, "S 3p": 12, "the rest": 28}}, "ground_state": {"method": "r²SCAN+rVV10", "program": "our DFT code", "energy_above_hull_meV_per_atom": 0, "magnetic_order": "none"}, "notes_on_the_results": {"notes": ["Part of B 2p lies far down, among the s bands, which pull its lower mark down to −12.2 eV, and can pull its centre too, which comes out at −6.34 eV, so neither is given as a value.", "The highest energy at which Cs 5p holds most of the states is −7.98 eV, and the next band begins 1.75 eV above that."]}, "run_times": {"this_property": ["Our DFT code, r²SCAN+rVV10 single point with density of states (14 atoms, 4×4×4 k-mesh, 576-point k-mesh for the density of states): 28 s on 16 vCPUs (Intel Xeon)."]}}